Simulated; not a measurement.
{"formula": "BaO", "space_group": "Fm-3m", "property": "barrier to an ion's migration", "of": {"ion": "Ba", "charge": 2, "mechanism": "interstitial", "path": "the easiest"}, "method": {"name": "r²SCAN in a supercell, on paths from nudged elastic bands in the learned potential PET-OMat", "program": "The DFT code, with UPET 0.3.1 and ASE 3.30 for the paths", "known_error": "For insulators' own interstitials we have compared only four barriers with measurements, and plain r²SCAN was 0.2 to 0.4 eV too low for F in three fluorites, and 0.06 for Ag in AgBr."}, "notes": ["The barrier is the least energy, above the lowest form of one isolated interstitial, at which the hops that were found join into an endless path. The energy to make the interstitial, its binding to other defects, and zero-point motion are left out.", "Within one search, any second potential only recalculates the energies, with no atom moved, and its figures aren't given here.", "The search follows a limited number of forms and hops, and can miss a lower path.", "Fixed settings of the search for hops, unless a run says otherwise: BFGS relaxes the defect's forms to 0.015 eV/Å or for 150 steps, whichever comes first. A band starts with 5 to 9 images between its ends, and has springs of 1 eV/Å² and the improved tangent. FIRE moves it to 0.3 eV/Å or for 25 steps, and then, with its top image climbing and looser limits for the others, to 0.04 eV/Å or for 80 steps. A band that passes a resting place is split there. A top image that hasn't settled is then moved on its own, by BFGS. A hop is given up if its ends relax to other places, if over 0.12 eV/Å is left on its top image, or if an atom jumps over 2.2 Å between images. In a larger cell BFGS relaxes each form and saddle to 0.01 eV/Å or for 110 steps, with a saddle kept from moving along its band. Any band still running 120 minutes into the search is stopped, and so is any relaxation at 180 minutes.", "Fixed settings of DFT's correction of a hop: it takes up to 10 quasi-Newton steps, which start from the potential's force constants and move no atom over 0.2 Å. They end once the next is predicted to change the energy by under 0.02 eV, or 0.06 after the last that is allowed, and that change is added. A saddle whose first forces reach 0.15 eV/Å (rms) is also tested by a step off it, if any step is left.", "The remaining notes are on the crystal's structure and ground state.", "The gap in r²SCAN is typically 20 to 30% too narrow, by our tests."], "values": {"barrier_eV": 0.19, "path_crosses_the_crystal": "in all three directions", "hops_calculated_in_DFT": [{"between": "two like interstitial sites", "atoms_move_by_Å": [2.4, 2.4], "saddle_above_the_lowest_form_eV": 0.19}], "neighbours_of_the_ion_that_moves_farthest": {"at_the_limiting_saddle": "4 O at 2.44 to 2.76 Å and 4 Ba at 3.04 to 3.10 Å", "nearest_other_atom_there": "O at 3.91 Å", "nearest_O_there_had_they_not_moved": "2.26 to 3.28 Å"}, "by_the_learned_potential_alone": {"barrier_without_size_correction_eV": 0.3, "energies_along_the_limiting_hop_without_size_correction_eV": [0.0, 0.1, 0.25, 0.3, 0.24, 0.09, 0.0], "limiting_hop_bows_by_Å": 0.0}}, "structure": {"cell": {"a": 5.544}, "sites": [["Ba", "4a", 0, 0, 0], ["O", "4b", 0.5, 0.5, 0.5]], "relaxed_in": "r²SCAN", "starting_structure": "a measured one from the Crystallography Open Database"}, "ground_state": {"method": "r²SCAN", "program": "dft", "energy_above_hull_meV_per_atom": 0, "magnetic_order": "none"}, "notes_on_the_results": {"notes": ["The supercell has 54 atoms and repeats every 11.8 Å, with the crystal's lattice held. The interstitial is made by adding Ba²⁺, against a uniform background charge, so no polaron goes with it. PET-MAD was tried first, but didn't reach the saddle of a hop that might decide the barrier.", "The potential's own values and the hops' lengths come from structures that the learned potential PET-OMat relaxed and DFT didn't. The potential was trained on PBE, and has no notion of charge.", "As the potential relaxes it in this supercell, without DFT, the interstitial is at (0.25, 0.25, 0.25), with 4 O at 2.45 Å and 4 Ba at 2.99 Å.", "The barrier isn't corrected for the strain between the defect and its periodic copies, which is often worth 0.1 eV. The potential's correction, from a cell of 324 atoms (20.4 Å), wasn't applied, since it would cancel over half of the barrier: it is −0.11 eV, on structures that the potential relaxed and DFT didn't. By a sum over point charges, the charge's interaction with its copies makes the barrier too high by about 0.5 eV divided by the static permittivity, which wasn't calculated.", "On the potential's interstitial and saddle, r²SCAN found forces of 0.11 eV/Å (rms). Relaxing them in r²SCAN moved atoms by up to 0.04 Å. That took 1 step for the interstitial and 1 step for the saddle."]}, "run_times": {"this_property": ["The learned potential PET-MAD, relaxations and nudged elastic bands for an interstitial's hops (55 atoms, minima and saddles relaxed again with 325 atoms): 60 s on 16 vCPUs (Intel Xeon).", "The learned potential PET-OMat, relaxations and nudged elastic bands for an interstitial's hops (55 atoms, at least 1 path, minima and saddles relaxed again with 325 atoms): 55 s on 16 vCPUs (Intel Xeon).", "The learned potential PET-OMat, finite-difference Hessian to precondition DFT's steps, 2 runs (55 atoms): 35 to 37 s each on 4 vCPUs (AMD EPYC).", "r²SCAN single point, 4 runs (55 atoms, 1 k-point, charged cell): 15 to 17 s each on 4 vCPUs (AMD EPYC), summing to 63 s.", "Together these used 40 vCPU-minutes."]}}